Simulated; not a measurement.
{"material": "amorphous Hf₀.₇Sn₀.₃O₁.₇₁N₀.₁₉ on 4H-SiC", "family": "amorphous insulators on GaN and silicon carbide", "design": {"channel": "4H-SiC", "host": "Hf", "guest": "Sn", "share": 0.3, "nitrogen": 0.1}, "what": "one cell of amorphous Hf₀.₇Sn₀.₃O₁.₇₁N₀.₁₉", "formula": "Hf25Sn11N6O63", "method": "Quenched from the melt with the learned potential PET-MAD, which also gave the vibrations, and relaxed with its cell in r²SCAN (our DFT code). The gap with vibrations is from one snapshot, so its difference from the gap at rest is noisy. A gap is at Γ. It passes over one filled level for every 20 anions, and up to as many empty ones that are spread over fewer than ten atoms. The optical permittivity is from r²SCAN in VASP.", "check_against_measurements": {"summary": "Barriers for holes were compared with 18 photoemission values from three groups, mostly of simple oxides on GaN. A change of insulator within one group's values was 0.63 eV off, against 1.03 eV for predicting no change, but among the metal oxides alone it was hardly better than predicting no change. Barriers for electrons failed the same check (1.6 eV off, no better than no change), and oxynitrides, the interface's own dipole and the other properties are unchecked.", "properties": {"barrier for holes": {"bar": "missed, with an error in a change of 0.63 eV, where 0.5 was allowed and predicting no change gives 1.03", "least_change_taken_as_resolved": "0.65 eV"}}, "failed": {"barrier for electrons": "an error in a change of 1.63 eV, against a bar of 0.50 and 1.60 for predicting no change"}}, "known_limit": "Against 12 measured cases on GaN and SiC, ten of this method's conduction edges were within about 0.8 eV, as often high as low. MgO's was about 3 eV too low, and that of an oxide of Al and Ti 1.5 eV too high. So a change in the barrier for electrons between insulators was no better than predicting none.", "caveats": ["By our own rule, a cell is partly crystallised if its cations' strongest Bragg peak is over half a perfect crystal's. Glassy ones have 0.15 to 0.4 of it, and some lie between.", "The hybrid's gaps of these glasses can miss those of real films by about 2 eV either way. Silica's is 9.9 eV against a measured 8.9 (Afanas'ev and Stesmans, 2000), and MgO's barriers on GaN are 2.3 eV for holes and 0.1 for electrons, against a measured 1.2 and 2.8 (Supardan and colleagues, 2019)."], "quench_ps": 13.8, "partly_crystallised": false, "density_g_cm3": 7.896, "optical_permittivity_zz": 4.188, "gap_ev": {"r2scan": 2.894, "hse06": 3.833, "dielectric_dependent_pbe0": 4.476, "dielectric_dependent_pbe0_with_vibrations": 4.504}, "cations": {"Hf": {"anions_around": 6.2, "median_bond_angstrom": 2.115}, "Sn": {"anions_around": 5.455, "median_bond_angstrom": 2.059}}, "largest_force_left_ev_angstrom": 0.048, "structure_from_learned_potential": {"lattice_angstrom": [[11.311, 0.0, 0.0], [0.0, 11.311, 0.0], [0.0, 0.0, 11.311]], "sites_fractional": [["Hf", 0.723, 0.5485, 0.349], ["O", 0.3849, 0.5817, 0.157], ["Hf", 0.5699, 0.0673, 0.1445], ["Sn", 0.3272, 0.9027, 0.2907], ["Hf", 0.7083, 0.0279, 0.4979], ["O", 0.3584, 0.397, 0.3247], ["O", 0.8618, 0.777, 0.6483], ["Hf", 0.5423, 0.7455, 0.451], ["Sn", 0.0341, 0.9234, 0.393], ["O", 0.2956, 0.8233, 0.1268], ["Sn", 0.8801, 0.9065, 0.7576], ["O", 0.709, 0.3603, 0.3584], ["N", 0.9212, 0.1959, 0.2129], ["O", 0.0891, 0.4333, 0.3281], ["O", 0.5975, 0.8947, 0.5124], ["O", 0.0588, 0.5506, 0.9576], ["O", 0.8459, 0.4853, 0.4815], ["Hf", 0.0911, 0.0847, 0.9048], ["O", 0.1078, 0.6387, 0.177], ["N", 0.627, 0.1679, 0.5878], ["O", 0.155, 0.7524, 0.93], ["Hf", 0.8775, 0.9278, 0.038], ["O", 0.7515, 0.9291, 0.1593], ["Hf", 0.272, 0.8513, 0.8366], ["Hf", 0.6433, 0.5226, 0.9782], ["O", 0.311, 0.169, 0.6921], ["Sn", 0.2292, 0.5266, 0.241], ["O", 0.549, 0.3939, 0.5468], ["O", 0.8519, 0.9229, 0.4211], ["O", 0.4081, 0.6628, 0.5459], ["O", 0.836, 0.1772, 0.4597], ["O", 0.1602, 0.9333, 0.2658], ["Sn", 0.7213, 0.3269, 0.5353], ["O", 0.8599, 0.6292, 0.2576], ["Hf", 0.9608, 0.1813, 0.6028], ["O", 0.5958, 0.6866, 0.0112], ["O", 0.1111, 0.5775, 0.5977], ["Hf", 0.2642, 0.0353, 0.5684], ["Hf", 0.5041, 0.4321, 0.1953], ["O", 0.4673, 0.1465, 0.0279], ["O", 0.5098, 0.4242, 0.0208], ["O", 0.8207, 0.5085, 0.9838], ["Hf", 0.6778, 0.1661, 0.7733], ["Hf", 0.1268, 0.3826, 0.9677], ["O", 0.9702, 0.8614, 0.2317], ["Hf", 0.4088, 0.4946, 0.4761], ["O", 0.2982, 0.8792, 0.4671], ["N", 0.3814, 0.1375, 0.4768], ["Hf", 0.1137, 0.8085, 0.1055], ["O", 0.0807, 0.0457, 0.5168], ["O", 0.5697, 0.0303, 0.831], ["O", 0.327, 0.3806, 0.5931], ["O", 0.2589, 0.591, 0.4035], ["Sn", 0.4516, 0.7452, 0.098], ["Hf", 0.3663, 0.2053, 0.3155], ["O", 0.2112, 0.7316, 0.7125], ["O", 0.9732, 0.3285, 0.8873], ["N", 0.8209, 0.2945, 0.6801], ["O", 0.9159, 0.5698, 0.7488], ["O", 0.6855, 0.5157, 0.796], ["Sn", 0.81, 0.8136, 0.2795], ["O", 0.1728, 0.4607, 0.7972], ["O", 0.8161, 0.0473, 0.6683], ["O", 0.667, 0.5001, 0.173], ["Hf", 0.7633, 0.2065, 0.2846], ["Hf", 0.0236, 0.4743, 0.4881], ["N", 0.0627, 0.3225, 0.5667], ["O", 0.7162, 0.1733, 0.1125], ["O", 0.5148, 0.2478, 0.781], ["O", 0.1991, 0.1865, 0.2897], ["O", 0.5345, 0.5449, 0.3572], ["Hf", 0.3908, 0.1518, 0.8787], ["O", 0.4582, 0.7865, 0.2897], ["Hf", 0.0888, 0.6172, 0.7914], ["Hf", 0.7405, 0.6553, 0.682], ["O", 0.0597, 0.9608, 0.0347], ["Hf", 0.1934, 0.3135, 0.6978], ["N", 0.7759, 0.8832, 0.8992], ["Hf", 0.943, 0.5786, 0.0966], ["O", 0.0458, 0.9399, 0.7946], ["O", 0.2499, 0.2681, 0.8836], ["O", 0.3243, 0.9343, 0.6903], ["Sn", 0.8405, 0.4179, 0.8136], ["O", 0.5398, 0.9074, 0.0656], ["O", 0.6696, 0.7276, 0.3224], ["Sn", 0.5955, 0.8591, 0.8899], ["O", 0.7423, 0.2826, 0.9031], ["O", 0.2624, 0.022, 0.905], ["O", 0.6215, 0.7555, 0.7481], ["O", 0.6681, 0.6307, 0.5227], ["O", 0.421, 0.7947, 0.9082], ["O", 0.6583, 0.0692, 0.3299], ["O", 0.9013, 0.0888, 0.9425], ["Hf", 0.8787, 0.24, 0.0306], ["O", 0.9391, 0.7526, 0.0452], ["O", 0.4164, 0.0438, 0.2436], ["Hf", 0.4596, 0.2429, 0.6051], ["O", 0.0772, 0.1671, 0.7393], ["O", 0.5199, 0.2562, 0.2314], ["O", 0.2131, 0.391, 0.1269], ["Sn", 0.076, 0.2823, 0.219], ["O", 0.0813, 0.2118, 0.0367], ["O", 0.9785, 0.3987, 0.1103], ["Sn", 0.2233, 0.715, 0.5349], ["O", 0.0727, 0.7711, 0.4643]]}, "structure_after_r2scan": {"lattice_angstrom": [[11.014, 0.306, -0.039], [0.306, 11.406, 0.276], [-0.039, 0.276, 11.499]], "sites_fractional": [["Hf", 0.7288, 0.534, 0.323], ["O", 0.3881, 0.5842, 0.164], ["Hf", 0.5759, 0.051, 0.148], ["Sn", 0.3363, 0.9009, 0.2992], ["Hf", 0.707, 0.0057, 0.4919], ["O", 0.3744, 0.3918, 0.3233], ["O", 0.9145, 0.7376, 0.7342], ["Hf", 0.5499, 0.731, 0.4635], ["Sn", 0.0309, 0.9249, 0.3936], ["O", 0.2933, 0.8251, 0.1504], ["Sn", 0.8964, 0.8979, 0.7896], ["O", 0.6833, 0.351, 0.3577], ["N", 0.913, 0.2474, 0.2252], ["O", 0.0901, 0.4484, 0.3287], ["O", 0.5919, 0.8851, 0.5124], ["O", 0.0665, 0.5731, 0.9285], ["O", 0.8367, 0.4648, 0.4603], ["Hf", 0.0975, 0.1087, 0.9132], ["O", 0.0971, 0.6584, 0.1698], ["N", 0.6257, 0.1394, 0.5872], ["O", 0.1628, 0.7777, 0.9648], ["Hf", 0.8593, 0.9766, 0.045], ["O", 0.729, 0.9159, 0.1584], ["Hf", 0.2495, 0.8518, 0.8365], ["Hf", 0.6501, 0.5174, 0.9713], ["O", 0.3116, 0.1594, 0.691], ["Sn", 0.2238, 0.5448, 0.2361], ["O", 0.5485, 0.3786, 0.5519], ["O", 0.8504, 0.9037, 0.4236], ["O", 0.4066, 0.6453, 0.5526], ["O", 0.8304, 0.171, 0.4565], ["O", 0.1619, 0.9493, 0.2774], ["Sn", 0.7185, 0.309, 0.5309], ["O", 0.851, 0.6331, 0.2209], ["Hf", 0.9625, 0.1621, 0.6021], ["O", 0.5965, 0.6848, 0.02], ["O", 0.116, 0.5672, 0.5807], ["Hf", 0.2684, 0.0284, 0.566], ["Hf", 0.5056, 0.424, 0.1852], ["O", 0.4912, 0.1399, 0.017], ["O", 0.5011, 0.4348, 0.0182], ["O", 0.8141, 0.5919, 0.944], ["Hf", 0.6747, 0.112, 0.7588], ["Hf", 0.1294, 0.3975, 0.9587], ["O", 0.9624, 0.8815, 0.2331], ["Hf", 0.4113, 0.4863, 0.4706], ["O", 0.3046, 0.8729, 0.4712], ["N", 0.386, 0.1318, 0.4757], ["Hf", 0.1105, 0.8353, 0.1138], ["O", 0.0795, 0.0376, 0.5181], ["O", 0.5289, 0.0101, 0.8146], ["O", 0.3203, 0.3725, 0.5847], ["O", 0.2698, 0.6006, 0.3913], ["Sn", 0.445, 0.7438, 0.0982], ["Hf", 0.3745, 0.2031, 0.3154], ["O", 0.1918, 0.7266, 0.7126], ["O", 0.9805, 0.336, 0.8814], ["N", 0.8043, 0.2598, 0.6879], ["O", 0.9102, 0.5184, 0.7003], ["O", 0.6737, 0.5022, 0.7895], ["Sn", 0.8121, 0.8034, 0.272], ["O", 0.1699, 0.4517, 0.7848], ["O", 0.8301, 0.0134, 0.6584], ["O", 0.6739, 0.4817, 0.1623], ["Hf", 0.7514, 0.2069, 0.2829], ["Hf", 0.0168, 0.4649, 0.4869], ["N", 0.0542, 0.3092, 0.562], ["O", 0.7489, 0.1359, 0.1119], ["O", 0.5267, 0.2281, 0.7767], ["O", 0.2028, 0.2051, 0.2897], ["O", 0.5491, 0.5496, 0.3703], ["Hf", 0.3987, 0.1346, 0.8763], ["O", 0.4774, 0.7854, 0.2946], ["Hf", 0.065, 0.607, 0.7535], ["Hf", 0.7502, 0.645, 0.7136], ["O", 0.0462, 0.9946, 0.0483], ["Hf", 0.188, 0.3063, 0.6947], ["N", 0.7537, 0.9534, 0.8923], ["Hf", 0.9423, 0.6161, 0.0579], ["O", 0.0616, 0.9478, 0.8122], ["O", 0.2375, 0.253, 0.8815], ["O", 0.3197, 0.9236, 0.6895], ["Sn", 0.8294, 0.3901, 0.7959], ["O", 0.5223, 0.9063, 0.0651], ["O", 0.6996, 0.7096, 0.3588], ["Sn", 0.585, 0.856, 0.9039], ["O", 0.7517, 0.3548, 0.9561], ["O", 0.2645, 0.0178, 0.9089], ["O", 0.6467, 0.7651, 0.7758], ["O", 0.6709, 0.6395, 0.5668], ["O", 0.4086, 0.7899, 0.915], ["O", 0.6618, 0.0599, 0.3286], ["O", 0.9012, 0.1252, 0.9336], ["Hf", 0.8871, 0.2623, 0.0417], ["O", 0.9266, 0.7984, 0.0357], ["O", 0.4186, 0.0429, 0.2443], ["Hf", 0.457, 0.2303, 0.6055], ["O", 0.0738, 0.1628, 0.7383], ["O", 0.5363, 0.2434, 0.2177], ["O", 0.2141, 0.412, 0.1243], ["Sn", 0.0785, 0.3119, 0.2156], ["O", 0.0853, 0.2309, 0.0485], ["O", 0.977, 0.4305, 0.0872], ["Sn", 0.2283, 0.7092, 0.5357], ["O", 0.0731, 0.7712, 0.4663]]}, "run_times": ["r²SCAN and HSE06 on the channel's crystal in our DFT code (8 atoms): 8 s on 16 vCPUs (Intel Xeon).", "melt, quench and vibrations of the glass with PET-MAD, 6 runs (105 atoms): 1,561 to 1,660 s each on 4 vCPUs (AMD EPYC).", "r²SCAN relaxation of the glass in our DFT code, 6 runs (105 atoms): 185 to 897 s each on 16 vCPUs (AMD EPYC).", "levels of the glass in our DFT code, once with HSE06 and twice with dielectric-dependent PBE0, 6 runs (105 atoms): 459 to 906 s each on 16 vCPUs (AMD EPYC, Intel Xeon).", "melt and quench of the insulator on the channel with PET-MAD, 10 runs (275 atoms): 801 to 3,476 s each on 16 vCPUs (AMD EPYC, Intel Xeon).", "r²SCAN relaxation of the stack in our DFT code, 10 runs (371 atoms): 327 to 1,186 s each on 16 vCPUs (AMD EPYC, Intel Xeon)."]}